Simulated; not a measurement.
{"formula": "Mg3Ga2Cl8", "space_group": "C2/m", "property": "spin–orbit splittings at the band edges", "method": {"name": "r²SCAN with spin–orbit coupling", "program": "dft", "known_error": "In our tests on 11 semiconductors with no atom heavier than tellurium, r²SCAN's split-off energies were typically 5% under the measured ones (in Carrier and Wei, arXiv:cond-mat/0403409), while its gaps are usually too narrow, and its spin splittings have had only one test against measurement (Sakano et al., arXiv:1205.3005)."}, "notes": ["The bands, and so the gap, were made self-consistent with spin–orbit coupling, with no atom moved.", "The crystal has an inversion, which with time reversal keeps every level twofold, so no band's spins are split.", "Coordinates of k are in the reciprocal axes of the conventional cell.", "The remaining notes are on the crystal's structure and ground state.", "The gap of a halide in r²SCAN+rVV10 is typically 25 to 35% too narrow, by our tests."], "values": {"r²SCAN_gap_without_the_coupling_eV": 4.32, "r²SCAN_gap_with_the_coupling_eV": 4.32, "valence_top_at": "near k = (1, 0.17, 0)", "conduction_bottom_at": "near k = (0.58, 0.09, −0.33)", "valence_spin_splitting_meV": 0, "valence_spin_splitting_coefficient_α_eV_Å": 0, "conduction_spin_splitting_meV": 0, "conduction_spin_splitting_coefficient_α_eV_Å": 0}, "structure": {"cell": {"a": 14.783, "b": 7.336, "c": 6.368, "beta": 107.62}, "sites": [["Mg", "2a", 0, 0, 0], ["Mg", "4h", 0, 0.2564, 0.5], ["Ga", "4i", 0.2847, 0, 0.8478], ["Cl", "4i", 0.0968, 0, 0.3988], ["Cl", "4i", 0.3948, 0, 0.5607], ["Cl", "8j", 0.0975, 0.2376, 0.8946]], "relaxed_in": "r²SCAN+rVV10", "starting_structure": "a calculated one from the Alexandria database"}, "ground_state": {"method": "r²SCAN+rVV10", "program": "dft", "energy_above_hull_meV_per_atom": 84, "magnetic_order": "none"}, "notes_on_the_results": {"notes": ["Without the coupling, neither edge is a threefold level that lies clear of the other bands, so no split-off energy is given."]}, "run_times": {"this_property": ["r²SCAN single point, 2 runs (13 atoms): 11 s (30 k-points) and 18 s (120 k-points) on 4 vCPUs (Intel Xeon).", "r²SCAN single point with band energies (13 atoms, 30 k-points, bands at 92 k-points): 12 s on 16 vCPUs (Intel Xeon).", "r²SCAN single point with band energies, 2 runs (13 atoms, 30 k-points): 11 s (bands at 17 k-points) and 13 s (bands at 26 k-points) on 4 vCPUs (Intel Xeon).", "r²SCAN+SOC single point with band energies (13 atoms, 30 k-points, with a search for the band edges over many further k-points): 8 s on 16 vCPUs (AMD EPYC).", "Together these used 8.9 vCPU-minutes."]}}